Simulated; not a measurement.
{"formula": "CoS2", "space_group": "Pa-3", "property": "surface energy and work function", "of": {"face": "(1 1 0)", "termination": "S, with Co2S2 at 1.10 Å beneath it as cut"}, "method": {"name": "r²SCAN on a slab", "program": "dft", "known_error": "In our r²SCAN tests on four faces of Fe and Ni, work functions were 0.25 to 1.0 eV too low, and Fe's mean surface energy matched measurement; other magnets' are untested."}, "notes": ["The slab was started in the crystal's magnetic order, and no other was tried at the face.", "The surface stress is rough: in our test on one face of a metal, it went from 0.8 to 1.9 N/m with the mesh and the thickness.", "The moments are sizes, for each element's outermost atoms, however deep those lie. Each is within a sphere whose radius is about 0.4 of its atom's shortest bond, so a change in that bond at the face changes the value by that alone.", "The cut isn't flat, but goes round some atoms.", "The cut breaks 13.9 Co–S (2.32 Å) and 4.6 S–S (2.10 Å) bonds per nm², for the two new faces together.", "The slab is bare and stoichiometric. A learned potential (PET-OMat) chose its cut and starting positions, from which r²SCAN relaxed it. A reconstruction may have been missed, and no other thickness was tried.", "The remaining notes are on the crystal's structure and ground state.", "Without a U, r²SCAN can turn an insulating sulfide or selenide with moments into a metal, as r²SCAN did GaV₄S₈ in our tests, though most such metals had no gap in HSE06 either.", "r²SCAN can give a metal moments that are too large, or that the real one lacks, and can choose the wrong order."], "caution": "The crystal's structure or ground state is in some doubt; see the notes after the results.", "structure": {"cell": {"a": 5.528}, "sites": [["Co", "4a", 0, 0, 0], ["S", "8c", 0.3904, 0.3904, 0.3904]], "relaxed_in": "r²SCAN", "starting_structure": "a measured one from the Crystallography Open Database", "slab": {"atoms": 36, "thickness_A": 11.7, "surface_cell": {"a": 5.53, "b": 7.82, "gamma": 90.0}}}, "values": {"surface_energy_J_per_m2": 0.93, "work_function_eV": 5.44, "tensile_surface_stress_averaged_over_directions_N_per_m": 2.2, "outer_atoms_move_out_from_slab_middle_A": {"S": -0.21}, "moment_within_spheres_of_topmost_atoms_μB": {"Co": 0.84}, "their_moment_within_spheres_in_the_crystal_μB": {"Co": 1.05}}, "ground_state": {"method": "r²SCAN", "program": "dft", "energy_above_hull_meV_per_atom": 0, "magnetic_order": "ferromagnetic"}, "notes_on_the_results": {"notes": ["The remaining notes are on the crystal's structure and ground state.", "The Co ions lie on a symmetry axis and, by a rough count from the net moment, may have their d level partly filled, and no run started from a Jahn–Teller distortion that alternates from ion to ion. So r²SCAN could have missed a gap that needs such a distortion, or an order of the orbitals or charges."]}, "run_times": {"this_property": ["The learned potential PET-OMat, first guess at the structure, which DFT may not use (12 atoms): 17 s on 4 vCPUs (AMD EPYC).", "The learned potential PET-OMat, screening and relaxations of candidate slabs, 4 runs: from 39 s (at most 96 atoms, 1 face) to 3.0 min (at most 96 atoms, 8 faces) on 16 vCPUs, summing to 7.7 min.", "r²SCAN relaxation in a fixed cell, 3 runs (spin-polarised, cell with vacuum): from 49 s (24 atoms, 49 k-points, 5 steps) to 8.7 min (60 atoms, 21 k-points, 12 steps) on 16 vCPUs (AMD EPYC), summing to 12 min.", "r²SCAN single point, 4 runs (spin-polarised): from 85 s (12 atoms, 1,190 k-points) to 6.5 min (24 atoms, 100 k-points, cell with vacuum) on 4 vCPUs, summing to 12 min.", "r²SCAN single point, 2 runs (spin-polarised, cell with vacuum): 2.6 min (36 atoms, 70 k-points) and 5.6 min (60 atoms, 50 k-points) on 16 vCPUs (AMD EPYC).", "Together these used 8.2 vCPU-hours.", "These runs were for 3 cuts of its faces together."]}}